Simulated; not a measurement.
{"formula": "MnGaF5", "space_group": "C2/c", "property": "infrared spectrum", "method": {"name": "r²SCAN+U (U = 1.7 eV on Mn), from the harmonic vibrations at Γ and the Born charges, with those charges from Berry phases, and with the electronic permittivity in HSE06", "program": "dft", "known_error": "In our tests of r²SCAN on 200 measured infrared and Raman lines of 41 crystals, half of the frequencies were within 1.6% and nine in ten within 7%, soft ones worst, but no intensity was compared with a measurement; none of those tests was on a magnet."}, "notes": ["In our tests HSE06's electronic permittivity was 5% below the measured one in MnO, and 7 to 25% below PBEsol+U's in four oxides.", "By symmetry, the optical modes are 8Ag + 10Bg, seen in Raman spectra alone; and 10Au + 11Bu, seen in infrared spectra alone.", "Only a few kinds of bond are examined in naming a mode's motion, so it may also stretch others.", "The lines are at their harmonic, transverse frequencies. Stability away from Γ wasn't calculated. Intensities are areas, averaged over directions and for a mole of the formula as it's written. A relative one has the largest as 100, and is null where symmetry forbids the line. Brackets give the direction of the field that is absorbed. Only the main shares of the kinetic energy are given.", "The remaining notes are on the crystal's structure and ground state.", "In our tests on five chlorides and bromides, the gap in r²SCAN with a U was up to 1.5 eV too narrow. We have tested no fluoride, whose gap may be several eV too narrow.", "r²SCAN+U can choose the wrong magnetic order, or give one to a crystal that really has none."], "caution": "The crystal's structure or ground state is in some doubt; see the notes after the results.", "structure": {"cell": {"a": 8.595, "b": 6.227, "c": 7.412, "beta": 115.75}, "sites": [["Mn", "4e", 0, 0.4628, 0.25], ["Ga", "4a", 0, 0, 0], ["F", "4e", 0, 0.086, 0.25], ["F", "8f", 0.0209, 0.2972, 0.9688], ["F", "8f", 0.2374, 0.0337, 0.6266]], "relaxed_in": "r²SCAN+U (U = 1.7 eV on Mn)", "starting_structure": "a calculated one from the Alexandria database"}, "values": {"infrared_active_lines": 21, "strongest_line_cm-1": 579, "its_intensity_km_per_mol": 441, "total_intensity_km_per_mol": 1844, "highest_polar_longitudinal_frequency_cm-1": 685, "lines": [{"frequency_cm-1": 38, "symmetry": "Bg", "relative_intensity": null, "raman_active": true, "kinetic_energy": "F 99%"}, {"frequency_cm-1": 55, "symmetry": "Bg", "relative_intensity": null, "raman_active": true, "kinetic_energy": "F 99%"}, {"frequency_cm-1": 82, "symmetry": "Ag", "relative_intensity": null, "raman_active": true, "kinetic_energy": "F 99%"}, {"frequency_cm-1": 100, "symmetry": "Bu (⊥ b)", "relative_intensity": 13, "raman_active": false, "kinetic_energy": "F 55%, Mn 26%, Ga 19%"}, {"frequency_cm-1": 116, "symmetry": "Bu (⊥ b)", "relative_intensity": 9, "raman_active": false, "kinetic_energy": "F 47%, Mn 38%"}, {"frequency_cm-1": 135, "symmetry": "Au (∥ b)", "relative_intensity": 0, "raman_active": false, "kinetic_energy": "F 91%"}, {"frequency_cm-1": 144, "symmetry": "Ag", "relative_intensity": null, "raman_active": true, "kinetic_energy": "F 50%, Mn 50%"}, {"frequency_cm-1": 152, "symmetry": "Au (∥ b)", "relative_intensity": 49, "raman_active": false, "kinetic_energy": "F 56%, Mn 42%"}, {"frequency_cm-1": 158, "symmetry": "Ag", "relative_intensity": null, "raman_active": true, "kinetic_energy": "F 61%, Mn 39%"}, {"frequency_cm-1": 164, "symmetry": "Bg", "relative_intensity": null, "raman_active": true, "kinetic_energy": "Mn 55%, F 45%"}, {"frequency_cm-1": 166, "symmetry": "Au (∥ b)", "relative_intensity": 0, "raman_active": false, "kinetic_energy": "F 78%, Ga 22%"}, {"frequency_cm-1": 170, "symmetry": "Bu (⊥ b)", "relative_intensity": 2, "raman_active": false, "kinetic_energy": "F 77%, Ga 17%"}, {"frequency_cm-1": 176, "symmetry": "Ag", "relative_intensity": null, "raman_active": true, "kinetic_energy": "F 90%"}, {"frequency_cm-1": 187, "symmetry": "Bu (⊥ b)", "relative_intensity": 22, "raman_active": false, "kinetic_energy": "F 71%, Ga 28%"}, {"frequency_cm-1": 213, "symmetry": "Au (∥ b)", "relative_intensity": 4, "raman_active": false, "kinetic_energy": "F 70%, Ga 17%"}, {"frequency_cm-1": 217, "symmetry": "Bu (⊥ b)", "relative_intensity": 31, "raman_active": false, "kinetic_energy": "F 86%"}, {"frequency_cm-1": 228, "symmetry": "Bg", "relative_intensity": null, "raman_active": true, "kinetic_energy": "Mn 85%"}, {"frequency_cm-1": 233, "symmetry": "Bu (⊥ b)", "relative_intensity": 36, "raman_active": false, "kinetic_energy": "F 65%, Mn 27%"}, {"frequency_cm-1": 242, "symmetry": "Bg", "relative_intensity": null, "raman_active": true, "kinetic_energy": "F 61%, Mn 39%"}, {"frequency_cm-1": 247, "symmetry": "Au (∥ b)", "relative_intensity": 2, "raman_active": false, "kinetic_energy": "F 65%, Ga 30%"}, {"frequency_cm-1": 258, "symmetry": "Ag", "relative_intensity": null, "raman_active": true, "kinetic_energy": "F 99%"}, {"frequency_cm-1": 263, "symmetry": "Au (∥ b)", "relative_intensity": 0, "raman_active": false, "kinetic_energy": "Ga 57%, F 39%"}, {"frequency_cm-1": 264, "symmetry": "Bu (⊥ b)", "relative_intensity": 24, "raman_active": false, "kinetic_energy": "Ga 50%, F 48%"}, {"frequency_cm-1": 270, "symmetry": "Bg", "relative_intensity": null, "raman_active": true, "kinetic_energy": "F 92%"}, {"frequency_cm-1": 284, "symmetry": "Bg", "relative_intensity": null, "raman_active": true, "kinetic_energy": "F 98%"}, {"frequency_cm-1": 298, "symmetry": "Au (∥ b)", "relative_intensity": 8, "raman_active": false, "kinetic_energy": "F 60%, Ga 37%"}, {"frequency_cm-1": 311, "symmetry": "Ag", "relative_intensity": null, "raman_active": true, "kinetic_energy": "F 100%"}, {"frequency_cm-1": 323, "symmetry": "Bu (⊥ b)", "relative_intensity": 0, "raman_active": false, "kinetic_energy": "Ga 49%, Mn 41%"}, {"frequency_cm-1": 374, "symmetry": "Au (∥ b)", "relative_intensity": 11, "raman_active": false, "kinetic_energy": "Ga 61%, F 32%"}, {"frequency_cm-1": 427, "symmetry": "Ag", "relative_intensity": null, "raman_active": true, "kinetic_energy": "F 100%", "motion": "stretches Ga–F"}, {"frequency_cm-1": 436, "symmetry": "Bg", "relative_intensity": null, "raman_active": true, "kinetic_energy": "F 99%", "motion": "stretches Ga–F"}, {"frequency_cm-1": 466, "symmetry": "Bg", "relative_intensity": null, "raman_active": true, "kinetic_energy": "F 95%", "motion": "stretches Ga–F"}, {"frequency_cm-1": 472, "symmetry": "Bu (⊥ b)", "relative_intensity": 29, "raman_active": false, "kinetic_energy": "F 80%, Ga 19%", "motion": "stretches Ga–F"}, {"frequency_cm-1": 493, "symmetry": "Au (∥ b)", "relative_intensity": 53, "raman_active": false, "kinetic_energy": "F 81%, Ga 19%", "motion": "stretches Ga–F"}, {"frequency_cm-1": 545, "symmetry": "Bu (⊥ b)", "relative_intensity": 18, "raman_active": false, "kinetic_energy": "F 91%", "motion": "stretches Ga–F"}, {"frequency_cm-1": 579, "symmetry": "Bu (⊥ b)", "relative_intensity": 100, "raman_active": false, "kinetic_energy": "F 83%", "motion": "stretches Ga–F"}, {"frequency_cm-1": 593, "symmetry": "Au (∥ b)", "relative_intensity": 7, "raman_active": false, "kinetic_energy": "F 84%, Ga 16%", "motion": "stretches Ga–F"}, {"frequency_cm-1": 595, "symmetry": "Ag", "relative_intensity": null, "raman_active": true, "kinetic_energy": "F 100%", "motion": "stretches Ga–F"}, {"frequency_cm-1": 633, "symmetry": "Bg", "relative_intensity": null, "raman_active": true, "kinetic_energy": "F 97%", "motion": "stretches Ga–F"}]}, "ground_state": {"method": "r²SCAN+U", "program": "dft", "energy_above_hull_meV_per_atom": 10, "magnetic_order": "antiferromagnetic"}, "notes_on_the_results": {"notes": ["The Born charges, as means over directions and each element's atoms, are 2.42 for Mn, 3.15 for Ga and −1.11 for F. A line's dipole needn't follow from the mean Born charges, since their principal values run from −1.82 to −0.66 for F.", "The remaining notes are on the crystal's structure and ground state.", "Only estimates put some other structures of this formula higher, so one may still be lower. They rest on stored DFT results in the DFT code's r²SCAN+U+rVV10, shifted by a fit to the scale of the DFT code's r²SCAN+U. Only the shift depends on structures that a learned potential relaxed."]}, "run_times": {"this_property": ["r²SCAN+U finite-difference Γ-point phonons with their ground state (14 atoms, 63 k-points, spin-polarised): 3.6 min on 16 vCPUs (AMD EPYC).", "r²SCAN+U single point with Berry-phase polarisation (14 atoms, 75 k-points, spin-polarised): 19 s on 4 vCPUs (AMD EPYC).", "r²SCAN+U single point with Berry-phase polarisation, 21 runs (14 atoms, 75 k-points, spin-polarised): 10 to 14 s each on 16 vCPUs, summing to 4.2 min.", "HSE06 single point (14 atoms, 16 k-points, spin-polarised): 18 s on 16 vCPUs (AMD EPYC).", "HSE06 DFPT permittivity and Born charges with their ground state (14 atoms, 16 k-points, further k-points of its own for the field's response, spin-polarised): 2.7 min on 16 vCPUs (AMD EPYC).", "Together these used 2.9 vCPU-hours."]}}